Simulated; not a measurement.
{"formula": "SrMgUO5", "space_group": "C2/c", "property": "effective masses", "method": {"name": "r²SCAN without spin–orbit coupling or phonons, as the bare bands' conductivity masses, averaged over each edge's carriers at 300 K", "program": "The DFT code and BoltzTraP2 26.3.1"}, "notes": ["A carrier's mass is the harmonic mean over directions.", "The distance to the next band is the least at one k-point, among the states within 0.1 eV of the edge.", "A density-of-states mass gives the effective density of states at 300 K, and can lie under the conductivity mass where a band isn't parabolic.", "Values are capped at 50 mₑ. A heavier mass is only rough, and the interpolation's noise can make it far too light.", "In reality an actinide's 5f bands are much changed by spin–orbit coupling and by correlation, which are left out, so the figures for any edge that is made of them are only a rough guide.", "Coordinates of k are in the reciprocal axes of the conventional cell.", "The remaining notes are on the crystal's structure and ground state.", "Where empty 5f levels set the gap, that in r²SCAN can be far narrower than a hybrid functional's, and we haven't tested it against measurement.", "With spin–orbit coupling a gap in r²SCAN is usually too narrow, so it needn't be nearer the real one than the gap without."], "caution": "Some of these results are doubtful; see the notes after them.", "structure": {"cell": {"a": 7.145, "b": 9.673, "c": 7.989, "beta": 115.26}, "sites": [["Sr", "4e", 0, 0.3306, 0.25], ["Mg", "4e", 0, 0.6873, 0.25], ["U", "4a", 0, 0, 0], ["O", "4e", 0, 0.0768, 0.25], ["O", "8f", 0.0989, 0.1984, 0.6019], ["O", "8f", 0.1985, 0.4492, 0.9097]], "relaxed_in": "r²SCAN", "starting_structure": "a calculated one from the Alexandria database"}, "values": {"electron_mass_mₑ": "over 50", "electron_masses_by_direction_mₑ": {"along c": 46, "normal to the bc plane": "over 50", "along b": "over 50"}, "electron_density_of_states_mass_mₑ": 38, "effective_density_of_conduction_states_at_300_K_per_cm3": 5.8e+21, "conduction_bottom_at": "zone-boundary point k = (0.5, 0.5, 0)", "distance_to_the_next_conduction_band_eV": 0.0, "hole_mass_mₑ": 2.2, "hole_masses_by_direction_mₑ": {"at 11° from the normal to the bc plane": 1.2, "along b": 2.4, "at 11° from c": 8.4}, "hole_density_of_states_mass_mₑ": 2.8, "effective_density_of_valence_states_at_300_K_per_cm3": 1.2e+20, "valence_top_at": "zone-boundary point k = (0, 1, 0)", "distance_to_the_next_valence_band_eV": 0.07}, "ground_state": {"method": "r²SCAN", "program": "dft", "energy_above_hull_meV_per_atom": 79, "magnetic_order": "none"}, "notes_on_the_results": {"notes": ["The conduction band comes within 0.02 eV of its bottom at the zone-boundary point k = (0, 1, 0) too.", "Electrons, whose edge lies at the zone-boundary point k = (0.5, 0.5, 0): 46.1 mₑ along c, 830 normal to the bc plane and 1200 along b, with a harmonic mean of 130. Their band comes within 0.02 eV of that edge at the zone-boundary point k = (0, 1, 0), where the gap counts as direct. Their density-of-states mass, with all bands and valleys, is 37.8 mₑ. At the edge's own wavevector, the next band lies 0.05 eV higher. Among the states within 0.1 eV of the edge, that vertical distance falls to zero."], "on_the_method": {"known_error": "We have no test on bands as narrow as its electrons', whose masses depend strongly on the functional, and whose real carriers often hop as small polarons."}}, "run_times": {"this_property": ["r²SCAN single point with band energies, 5 runs (16 atoms, 45 k-points): from 9 s (bands at 72 k-points) to 35 s (bands at 320 k-points) on 16 vCPUs (Intel Xeon), summing to 1.9 min.", "r²SCAN single point with band energies (16 atoms, 45 k-points, bands at 19 k-points): 17 s on 4 vCPUs (Intel Xeon).", "BoltzTraP2, band interpolation and Boltzmann transport (16 atoms, 7 bands, 504 irreducible k-points): 29 s on 4 vCPUs (Intel Xeon).", "Together these used 34 vCPU-minutes."]}}